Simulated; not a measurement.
{"formula": "CsNaCuAs", "space_group": "P2_1/m", "property": "electric field gradients and quadrupole couplings", "method": {"name": "r²SCAN+rVV10", "program": "dft", "known_error": "In our tests on 74 crystals, 83 quadrupole couplings of various elements lay typically 10% from the measured ones, and within 25% four times in five, though small ones can be far off."}, "notes": ["The gradients are for atoms at rest. Vzz is the tensor's principal value of largest size. A coupling is the size of eQVzz/h, for the isotope's tabulated quadrupole moment Q (Stone, IAEA, INDC(NDS)-0833, 2021)."], "caution": "The crystal's structure or ground state is in some doubt; see the notes after the results.", "values": {"sites": {"Cs": {"Vzz_1e21_V_per_m2": -5.6, "asymmetry": 0.17, "isotope": "133Cs", "quadrupole_coupling_size_MHz": 0.465, "highest_NQR_line_MHz": 0.099}, "Na": {"Vzz_1e21_V_per_m2": 2.15, "asymmetry": 0.08, "isotope": "23Na", "quadrupole_coupling_size_MHz": 5.41, "highest_NQR_line_MHz": 2.71}, "Cu": {"Vzz_1e21_V_per_m2": -8.25, "asymmetry": 0.09, "Vzz_axis": "towards a neighbouring As", "isotope": "63Cu", "quadrupole_coupling_size_MHz": 43.9, "highest_NQR_line_MHz": 22.0}, "As": {"Vzz_1e21_V_per_m2": 2.34, "asymmetry": 0.38, "isotope": "75As", "quadrupole_coupling_size_MHz": 17.6, "highest_NQR_line_MHz": 8.99}}}, "structure": {"cell": {"a": 6.668, "b": 5.323, "c": 6.677, "beta": 100.07}, "sites": [["Cs", "2e", 0.4446, 0.25, 0.7891], ["Na", "2e", 0.908, 0.25, 0.5831], ["Cu", "2a", 0, 0, 0], ["As", "2e", 0.17, 0.25, 0.2609]], "relaxed_in": "r²SCAN+rVV10", "starting_structure": "a calculated one from the Open Quantum Materials Database"}, "ground_state": {"method": "r²SCAN+rVV10", "program": "dft", "energy_above_hull_meV_per_atom": 24, "magnetic_order": "none"}, "notes_on_the_results": {"notes": ["Among the atoms of Cu, Vzz lies along 2 different directions.", "By Löwdin's projections, Cu's d orbitals hold 9.78 electrons, and dxy + dx²−y² − (dxz + dyz)/2 − dz² is +0.12, with z along the axis of Vzz. These counts move charge from anions to cations, so they compare only between sites with like neighbours, and to about 0.03 electron. A positive imbalance makes Vzz more positive, but uneven p orbitals, which aren't counted, often outweigh it.", "The remaining notes are on the crystal's structure and ground state.", "At its size, the gap in r²SCAN+rVV10 is typically 20 to 40% too narrow, by our tests, and can be under half the real one."]}, "run_times": {"this_property": ["r²SCAN+rVV10 single point with electric field gradients (8 atoms, 168 k-points): 35 s on 4 vCPUs (Intel Xeon).", "r²SCAN+rVV10 single point (8 atoms, 168 k-points): 22 s on 4 vCPUs (AMD EPYC).", "Together these used 3.8 vCPU-minutes."]}}